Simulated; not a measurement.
{"film": "amorphous In–Ga–Zn oxide (In:Ga:Zn = 2:1:2)", "defect": "an oxygen vacancy", "method": "Plane-wave PAW DFT in VASP 6.6.1, with the potentials In_d, Ga_d_GW, Zn, O and H, at 450 eV, in a periodic amorphous cell of about 72 metal atoms, made self-consistent at the one k-point (¼, ¼, ¼). Each run begins with a rough one in PBEsol, which in a charged cell gives a BRMIX warning, as it starts from neutral atoms. Every run is a single point at a structure that r²SCAN relaxed in our DFT code, in a cell that a learned potential had quenched. A defect's structure is a minimum from a search about one site. It needn't be the lowest there, nor its charge the stable one. The cell has one defect for about 100 O, and a uniform background cancels any charge. Its O are matched to the perfect film's by the least movement, which also names any vacant site, and a distance from the defect is from the nearest of that site and its H. r²SCAN and LAK are meta-GGAs, and HSE06 is a screened hybrid. A quadrupole coupling, as NMR sees it, is C_Q = eQV_zz/h, where V_zz is the largest principal value in size of the electric field gradient at the nucleus, with the atoms at rest and no spin. η is that tensor's asymmetry, from 0 to 1, and near 1 the sign of C_Q means little. Q is 2.85783 for ²H, −25.58 for ¹⁷O, 772 for ¹¹⁵In, 107 for ⁷¹Ga and 122 for ⁶⁷Zn, in mb (Pyykkö, Mol. Phys. 116, 1328, 2018), the last good to 8%. The cores are frozen, so their polarisation is left out. The atoms described are any H, any hydroxyl's O, the nearest metal to any H on metal and, where electrons are trapped, the nearby metal or pair of metals whose spheres gain most s electrons in r²SCAN. Beside an H, those must also match the metals that hold the electrons in our DFT code. If that leaves no O or no metal, the most changed one is added, which is that within 4 Å whose 1s level the defect moves most, up or down. In, Ga and Zn count as bonded to O within 2.65, 2.35 and 2.5 Å, and to H within 2.45, 2.2 and 2.25, and H to O within 1.3.", "film's_making": "The film is modelled by 7 cubic, periodic and stoichiometric cells of 161 atoms, with no surface and no hydrogen of their own. A learned potential cooled each from a melt, at 10 K/ps from 1,900 to 700 K, at no pressure. 1 more of this film's cells was dropped for beginning to crystallise. r²SCAN relaxed the cells to zero pressure, though a cube keeps a shear stress of about 1 GPa, and aged them: it put a vacancy (neutral, and +2) or a proton at each O, or a hydride beside each metal atom, relaxed, undid that and relaxed again, and kept any form that was over 0.04 eV lower with no O–O or metal–metal bond. A wider search can still find lower ones. A sputtered or ALD film isn't made so, and its structure may differ.", "known_errors": "Against PySCF's r²SCAN with all electrons in 11 small molecules, the gradients at In, Ga and Zn were on average 10 to 12% too small with the usual potentials, and 2 to 4% with semicore ones, which free the next s and p shells. With either they were about 4% too small at O, and 3% too large at H. In four cells of amorphous InGaZnO₄, semicore potentials raised In's by 10%, Ga's by 9% and Zn's by 4%. No value here is corrected for that. In five defects' cells with the usual potentials, a cutoff of 600 eV or four k-points moved an element's in r²SCAN by under 1% on average. No larger cell was tried, and no second code has repeated a film.", "lab_check": "Against seven measured couplings of Zn, Ga and O in crystalline oxides and hydroxides, r²SCAN's median miss was 20%, which misses our bar of 15%, LAK's 20% and HSE06's 18%. r²SCAN's were 20 to 26% too small at three Ga, 43% at the one Zn, and up to 17% too large at three O. With semicore potentials, which we tried afterwards, its median miss was 18%. We found none at In or H, or in a film.", "series": "Quadrupole couplings: oxygen vacancies in amorphous In–Ga–Zn oxide (In:Ga:Zn = 2:1:2)", "cell": {"name": "cell 4, site 117", "atoms_with_no_defect": "In28 Ga14 Zn28 O91", "side_Å": 12.72, "film's_density_g/cm³": 6.03}, "charge": "+2", "metals_about_the_vacant_site_in_the_perfect_film": "In2Zn2", "atoms_within_4_Å_of_the_defect_or_described_below,_by_their_numbers_in_this_cell,_xyz_in_Å": "the vacant site: 0.00 0.00 0.00; O 153: 2.08 -0.99 0.77; In 26: 1.59 -1.38 -1.22; Zn 49: 1.23 -0.17 2.42; In 18: -0.50 1.07 -2.53; O 144: 0.39 -0.76 -2.73; O 149: -2.30 -2.06 0.64; Zn 47: -2.21 -0.80 2.11; O 111: -0.42 -0.66 3.08; O 87: -2.38 -0.07 -2.12; O 155: 2.89 0.50 -1.41; O 115: 1.04 2.46 -2.24; O 90: -0.78 3.45 0.27; O 109: 0.48 -3.30 -1.25; In 4: 3.43 0.91 0.57; O 79: 2.38 1.35 2.43; O 154: -2.75 1.01 2.20; Zn 61: -1.47 -3.50 -0.31", "about_this_form": ["The film doesn't go back once this defect is undone, so its changes include a lasting rearrangement."], "nuclei": [{"nucleus": "¹⁷O of atom 153", "is": "the most changed O within 4 Å", "neighbours_(and_how_many_O_each_metal_has)": "Zn at 2.03 Å (4 O), In at 2.09 Å (5 O), In at 2.12 Å (5 O), In at 2.34 Å (6 O)", "from_the_defect_Å": 2.43, "in_the_perfect_film": "In at 2.07 Å (5 O), Zn at 2.08 Å (4 O), In at 2.11 Å (6 O), In at 2.18 Å (6 O)", "moved_from_there_Å": 0.44, "in_the_perfect_film_in_r²SCAN": {"C_Q_MHz": 1.64, "η": 0.78}, "C_Q_MHz": {"r²SCAN": 2.59, "LAK": 2.31, "HSE06": 2.81}, "η": {"r²SCAN": 0.77, "LAK": 0.76, "HSE06": 0.73}}, {"nucleus": "¹¹⁵In of atom 4", "is": "the most changed metal within 4 Å", "neighbours": "O at 2.09, 2.17, 2.18, 2.21, 2.34 and 2.54 Å; nearest metal Zn at 3.07 Å", "from_the_defect_Å": 3.59, "in_the_perfect_film": "O at 2.09, 2.11, 2.18, 2.18, 2.28 and 2.52 Å; nearest metal Zn at 3.02 Å", "moved_from_there_Å": 0.83, "in_the_perfect_film_in_r²SCAN": {"C_Q_MHz": 337, "η": 0.74}, "C_Q_MHz": {"r²SCAN": 283, "LAK": 280, "HSE06": 300}, "η": {"r²SCAN": 0.71, "LAK": 0.71, "HSE06": 0.71}}], "other_atoms_within_4_Å": {"columns": "the atom (and its neighbours), its distance from the defect in Å, C_Q in MHz in the perfect film in r²SCAN, the same here in r²SCAN, LAK and HSE06, and η here in r²SCAN", "rows": ["In 26 (5 O, was 6 O) 2.44 147 -221 -220 -233 0.14", "Zn 49 (4 O) 2.72 -24.9 -33.5 -33.7 -35.2 0.69", "In 18 (5 O) 2.79 -210 264 259 281 0.63", "O 144 (In3, was In3Ga) 2.86 3.03 4.31 3.98 4.60 0.55", "O 149 (Zn3) 3.16 3.79 5.09 4.69 5.26 0.60", "Zn 47 (4 O) 3.16 14.3 23.4 23.9 24.2 0.88", "O 111 (In2Zn2) 3.17 2.29 2.91 2.75 3.01 0.36", "O 87 (InGa2) 3.19 3.07 4.21 3.95 4.40 0.62", "O 155 (In3Zn) 3.25 3.75 -3.51 -3.33 -3.68 0.92", "O 115 (In2Zn) 3.48 4.29 -4.30 -4.12 -4.50 0.68", "O 90 (InZn2) 3.55 4.16 4.30 3.92 4.52 0.78", "O 109 (In2GaZn) 3.56 0.88 1.73 1.60 1.85 0.46", "O 79 (InZn3) 3.65 -2.79 2.81 2.61 2.94 0.64", "O 154 (InGaZn) 3.66 4.58 3.89 3.52 4.05 0.21", "Zn 61 (5 O) 3.81 20.1 -17.7 -18.0 -18.8 0.44"]}, "run_times": ["r²SCAN ground state, with core levels and field gradients, in VASP, 2 runs (160 to 161 atoms): 501 to 863 s each on 16 vCPUs (Intel Xeon).", "LAK ground state, with core levels and field gradients, in VASP (160 atoms): 796 s on 16 vCPUs (AMD EPYC).", "HSE06 ground state, with core levels and field gradients, in VASP (160 atoms): 3,502 s on 16 vCPUs (AMD EPYC)."]}